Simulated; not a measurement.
{"formula": "CaS2O7", "space_group": "P-1", "property": "band gap", "method": {"name": "HSE06, without phonons or spin–orbit coupling, but for the values that name the coupling", "program": "dft"}, "notes": ["Coordinates of k are in the reciprocal axes of the conventional cell."], "structure": {"cell": {"a": 5.326, "b": 7.435, "c": 9.003, "alpha": 92.86, "beta": 96.16, "gamma": 107.71}, "sites": [["Ca", "1a", 0, 0, 0], ["Ca", "1h", 0.5, 0.5, 0.5], ["S", "2i", 0.0013, 0.3589, 0.7358], ["S", "2i", 0.3476, 0.7396, 0.8136], ["O", "2i", 0.0806, 0.7938, 0.1697], ["O", "2i", 0.1459, 0.8323, 0.8194], ["O", "2i", 0.1517, 0.3217, 0.6198], ["O", "2i", 0.2071, 0.5634, 0.3162], ["O", "2i", 0.2116, 0.5225, 0.8563], ["O", "2i", 0.4251, 0.7237, 0.6654], ["O", "2i", 0.4338, 0.194, 0.0669]], "relaxed_in": "r²SCAN", "starting_structure": "a guess, made by putting other elements into another crystal's structure, and relaxing or resizing it with learned potentials"}, "values": {"band_gap_eV": 7.68, "gap_type": "indirect, but nearly direct", "valence_top_at": "zone-boundary point k = (0, 0.5, 0)", "conduction_bottom_at": "Γ", "least_direct_gap_eV": 7.7, "least_direct_gap_at": "Γ", "band_gap_with_spin_orbit_eV": 7.68}, "ground_state": {"method": "r²SCAN", "program": "dft", "energy_above_hull_meV_per_atom": 0, "band_gap_eV": 6.53, "magnetic_order": "none"}, "notes_on_the_results": {"notes": ["Spin–orbit coupling doesn't change the gap in r²SCAN on this structure, and so is taken not to change HSE06's."], "on_the_method": {"known_error": "In our tests on 19 crystals other than halides to which it gave over 6 eV, HSE06 missed the measured gap, mostly an edge of absorption, by 0.65 eV on average, and was usually too narrow."}}, "run_times": {"this_property": ["HSE06 single point with band energies (20 atoms, 24 k-points, bands at 5 k-points): 21 s on 16 vCPUs (AMD EPYC).", "r²SCAN+SOC single point with band energies (20 atoms, 30 k-points, with a search for the band edges over many further k-points): 17 s on 16 vCPUs (AMD EPYC).", "Together these used 10 vCPU-minutes.", "Of these, the runs added for a study of the band edges with spin–orbit coupling (methods run: r²SCAN+SOC) used 4.5 vCPU-minutes.", "A calculation may also rest on runs that weren't added for it."]}}